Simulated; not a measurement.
{"formula": "MgB2C2", "space_group": "Cmce", "property": "core-level shift in X-ray photoemission", "of": {"line": "B 1s", "reference": "ZrB₂, in space group 191"}, "method": {"name": "r²SCAN without spin–orbit coupling, with a core electron taken out of one atom in a supercell of 80 atoms, and the valence electrons relaxed (ΔSCF). Our own script subtracts the reference crystal's result", "program": "VASP 6.6.1, with our DFT code and pydefect 0.10.1 for a charged supercell's images", "known_error": "In our tests on 31 lines of mostly covalent crystals with a gap and no oxygen or halogen, it missed the measured shifts by 0.3 eV on average, usually too high, and by about 0.9 in diamond, AlN and ZnS, while in ionic oxides most shifts were about 1 eV too high."}, "notes": ["The hole leaves the supercell charged. The screening part includes a correction of +0.28 eV for its periodic images, with the electrons' permittivity of 5.7 to 9.8 that our DFT code gives in r²SCAN.", "Counted from the valence band's top, as the known error's measurements of such crystals are too, a shift tells as much of that top as of the atom's charge. Counted from the Fermi level, as most spectra are, the line would lie higher by up to that top's real distance from the conduction band. The top is r²SCAN's, whose error differs between kinds of state, so a small shift between two crystals with unlike tops may be the functional's.", "The sites of B are numbered as the structure lists them, and a value without a site is the mean over its atoms.", "A positive shift is a higher binding energy than the reference's. The initial-state part is from the level's depth in the ground state, and the screening part is positive where the hole is screened less well than in the reference. Satellites, vibrations and surfaces are left out.", "The level's depth is from the crystal's own cell, and the screening part from two runs of the supercell with the same settings, with the hole and without. There the hole's atom is a species of its own, and the others may have softer PAW files.", "The reference was calculated at its measured structure.", "The remaining notes are on the crystal's structure and ground state.", "The gap in r²SCAN is typically 20 to 30% too narrow, by our tests."], "values": {"binding_energy_from_the_valence_band_top_eV": 187.04, "binding_energy_shift_eV": -0.86, "initial_state_part_eV": -1.79, "screening_part_eV": 0.92, "binding_energy_from_the_valence_band_top_by_site_eV": {"B1": 186.96, "B2": 187.15, "B3": 187.02}, "binding_energy_shift_by_site_eV": {"B1": -0.94, "B2": -0.75, "B3": -0.88}, "initial_state_part_by_site_eV": {"B1": -1.85, "B2": -1.67, "B3": -1.81}, "screening_part_by_site_eV": {"B1": 0.9, "B2": 0.92, "B3": 0.93}, "counted_from": "the valence band's top", "reference_counted_from": "the Fermi level"}, "structure": {"cell": {"a": 10.881, "b": 9.429, "c": 7.413}, "sites": [["Mg", "8d", 0.1523, 0, 0], ["Mg", "8f", 0, 0.221, 0.4893], ["B", "8e", 0.25, 0.0941, 0.25], ["B", "8f", 0, 0.0883, 0.2242], ["B", "16g", 0.1278, 0.1592, 0.7448], ["C", "8e", 0.25, 0.4267, 0.25], ["C", "8f", 0, 0.0795, 0.7696], ["C", "16g", 0.1245, 0.1746, 0.2238]], "relaxed_in": "r²SCAN", "starting_structure": "a calculated one from the Materials Project"}, "ground_state": {"method": "r²SCAN", "program": "our DFT code", "energy_above_hull_meV_per_atom": 0, "magnetic_order": "none"}, "run_times": {"this_property": ["Our DFT code, r²SCAN DFPT permittivity and Born charges with their ground state (40 atoms, 48 k-points, further k-points of its own for the field's response): 88 s on 16 vCPUs (AMD EPYC).", "pydefect, image-charge correction: 2 s on 4 vCPUs (AMD EPYC).", "Its runs, timed or not, include those on its reference."]}}